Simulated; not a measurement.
{"formula": "SiC", "crystal": "4H-SiC", "space_group": "P6_3mc", "property": "how much a point defect lowers the lattice thermal conductivity", "of": {"defect": "Er on Si's site", "site": "2a (0, 0, 0)", "charge": -1, "unpaired_electrons": 0, "guest's_distance_from_that_site_in_r²SCAN_Å": 0.05, "masses_amu": {"Er": 167.3, "Si": 28.1}, "1e20_per_cm3_as_percent_of_the_atoms": 0.1}, "series": ["Defects on Si's site in 4H-SiC, at a charge of −1, as scatterers of heat", "Er on Si's site in 4H-SiC, at each charge, as a scatterer of heat", "Er on Si's site in different crystals, at a charge of −1, as a scatterer of heat"], "method": {"programs": "VASP 6.6.1 for the forces, phono3py 4.13 for three-phonon scattering and the Boltzmann equation, FourPhonon 1.3 for four-phonon scattering, and our own scripts for the sum over the three lowest branches, isotope scattering (by Tamura's formula), relaxations, force constants and T-matrix", "steps": ["The defect's spin and starting structure were taken from a separate search of ours in VASP, among several structures. By that search's energies in r²SCAN, set against HSE06's band edges, this is its stable charge for Fermi levels from 0.91 to 3.14 eV above the valence-band top, in a gap of 3.14 eV.", "It was relaxed in r²SCAN in supercells of 72 and 256 sites, and from r²SCAN's structure in HSE06 and in PBEsol in 72, each at that method's own lattice constants, in a uniform background charge. Since one k-point can distort a defect in the small supercell, r²SCAN relaxed it there with 3 symmetric ones, and the force that one alone then leaves was taken out of the other two methods' relaxations. Its distances and stretching constants are given for the large supercell in r²SCAN, and for the small one in the other two.", "In each of those, force constants were calculated for the guest and its first neighbours, and for any far-moved or spin-bearing atoms and their neighbours, by moves of ±0.02 Å, with symmetry used for equivalent atoms. In r²SCAN's small supercell that was done for the nearest 18 atoms, out to about the second neighbours, and every method takes the outer ones' part from there. HSE06 and PBEsol take the change from the small supercell to the large one from r²SCAN. Further out, to about 8 Å, the change in the force constants comes from the defect's strain and the pure crystal's third-order constants.", "Each phonon's rate of scattering is the T-matrix's, which holds to all orders for one defect in an endless crystal (after Mingo and others, 2010). It's averaged over the defect's orientations, multiplied by the concentration, and added to the phonon's other rates. A rate that is given for a frequency is a weighted mean over the phonons within about 12% of it, each scaled to it as the fourth power (or within about 20% and as the square, for the pure crystal's). So near a sharp resonance it can be far from the rate at that very frequency. Mass and bonds interfere, so their separate parts don't add up to the whole. A resonance here is a frequency at which one scattering channel's phase shift rises through an odd multiple of π/2, where that channel scatters as strongly as it can. It may be sharp or very broad, and is counted only if the shift goes on by at least 0.1π before it falls back. The shifts are found with the crystal's spectrum smoothed over about 0.2% of its highest frequency, so a resonance that needs a sharper feature of that spectrum, such as a flat band's edge, isn't counted. In 200 tests on coarser grids of frequencies and wavevectors, 96% gave the same result within 3%. In the others the lowest resonance moved by up to 60%, or was found on only one grid.", "The pure crystal was relaxed in each method, at 0 K and with no thermal expansion. HSE06's was relaxed in r²SCAN with the hybrid's change in the forces and stress added, as found in a supercell of 72 atoms.", "Its harmonic force constants come from moving each atom by ±0.02 Å, in r²SCAN in a supercell of 256 atoms. HSE06's and PBEsol's are those, plus the method's own difference from r²SCAN in 72 atoms. Each supercell has one k-point, away from Γ, and a cutoff of 420 eV. The dipoles' long-range part has VASP's Born charges in PBEsol, and the electronic permittivity in r²SCAN from our DFT code. It's multiplied by 1.02 in HSE06 and 0.92 in PBEsol, as fitted to their distant force constants.", "Its third- and fourth-order constants were fitted to the forces in small, randomly shaken supercells, in r²SCAN and in PBEsol. HSE06 has no fit of its own. It takes r²SCAN's, with the third order multiplied by 1.03, the ratio of the two methods' cubic forces in one shaken supercell.", "The conductivity is the lattice's alone, with three-phonon, four-phonon and natural isotope scattering, and is a mean over directions unless one is named. Relaxation times were summed over a mesh of 3,703 wavevectors, except in the three lowest branches, which our own script summed over 6,000 distinct ones that crowd towards Γ. There the three- and four-phonon rates are interpolated, with the three-phonon ones near Γ calculated on meshes two and four times as fine. For longer waves than were calculated, both are taken to fall as the square of the frequency. What the full solution of the Boltzmann equation adds to the relaxation times' result was taken from a mesh of 1,125 wavevectors, and the tunnelling between branches was added."], "known_error": "This method missed our pass mark against measurements at 300 K. For 11 impurities that give few free carriers, r²SCAN's added thermal resistivity is typically off by a factor of 1.6, either way, where the mark was 1.5. The worst three are off by 2.5 to 3, and the conductivity itself typically by 22%. Of 21 pairs of their samples that differ clearly, 15 are in the right order. A twelfth impurity gave no result. It's much worse for dopants that give free carriers. For five in Si, 3C-SiC and GaN, the measured added resistivity is typically four times r²SCAN's, and can be far more, probably because the carriers' own scattering is left out. So these values aren't those of a crystal with that many free carriers. The change in the force constants is cut off beyond the nearest atoms, in every method alike. Against r²SCAN's own forces for a frozen sound wave, on ten dopants, that put the bonds' part of the scattering off by about 10% in the middle of the acoustic band, and by a typical factor of 1.5 (2.7 at worst) at the lowest frequencies tested, either way. Against published calculations of 12 defects, r²SCAN's added resistivity is within 40% for nine. For three shallow dopants it's about two to four times smaller than theirs, which we haven't explained."}, "results": {"r²SCAN": {"mean_conductivity_at_300_K_without_free_carriers_W_per_m_K": {"pure": 412, "1e17 per cm³": 407, "1e18 per cm³": 380, "1e19 per cm³": 284, "1e20 per cm³": 124, "1e21 per cm³": 32.8}, "defects_per_cm3_that_lower_it_by": {"a tenth": 1.4e+18, "half": 3.1e+19}, "with_1e20_defects_per_cm3": {"fall_at_300_K_percent": 70, "added_thermal_resistivity_at_300_K_m_K_per_kW": 5.7, "conductivity_at_300_K_with_part_of_the_scattering_W_per_m_K": {"the change of mass alone": 136, "the change of the bonds alone": 196}, "other_conductivities_W_per_m_K": {"across c, at 300 K": {"pure": 438, "with_defects": 130}, "along c, at 300 K": {"pure": 360, "with_defects": 112}, "at 200 K": {"pure": 898, "with_defects": 165}, "at 400 K": {"pure": 260, "with_defects": 102}, "at 600 K": {"pure": 150, "with_defects": 76.4}, "with boundaries that limit free paths to 20 nm, at 300 K": {"pure": 32.1, "with_defects": 25.5}, "with boundaries that limit free paths to 100 nm, at 300 K": {"pure": 93.8, "with_defects": 53.6}, "with boundaries that limit free paths to 1000 nm, at 300 K": {"pure": 233, "with_defects": 80.5}}, "below_which_half_of_the_heat_is_carried_by_relaxation_times_at_300_K": {"frequency_THz": {"pure": 5.1}, "free_path_nm": {"pure": 700}}, "mean_scattering_rates_of_phonons_at_300_K_per_ns": {"2 THz": {"by_the_defects": 6.9, "by_their_mass_alone": 2.6, "by_their_bonds_alone": 0.41, "in_the_pure_crystal": 1.9}, "3 THz": {"by_the_defects": 890, "by_their_mass_alone": 27, "by_their_bonds_alone": 2.6, "in_the_pure_crystal": 6.6}, "4 THz": {"by_the_defects": 150, "by_their_mass_alone": 360, "by_their_bonds_alone": 13, "in_the_pure_crystal": 6.6}, "6 THz": {"by_the_defects": 67, "by_their_mass_alone": 160, "by_their_bonds_alone": 290, "in_the_pure_crystal": 22}, "8 THz": {"by_the_defects": 83, "by_their_mass_alone": 64, "by_their_bonds_alone": 120, "in_the_pure_crystal": 30}, "12 THz": {"by_the_defects": 85, "by_their_mass_alone": 66, "by_their_bonds_alone": 50, "in_the_pure_crystal": 100}}}, "lowest_resonance": {"frequency_THz": 3.0}, "the_guest's_neighbours": [{"to": "3 C", "distance_Å": 2.19, "stretching_constant_eV_per_Å2": 12.8}, {"to": "1 C", "distance_Å": 2.22, "stretching_constant_eV_per_Å2": 11.3}], "Si's_neighbours_in_the_pure_crystal": [{"to": "4 C", "distance_Å": 1.88, "stretching_constant_eV_per_Å2": 10.2}], "principal_stiffnesses_against_moving_that_atom_alone_eV_per_Å2": {"Er": [20.9, 24.1, 24.1], "Si in the pure crystal": [25.7, 26.7, 26.7]}}, "HSE06": {"mean_conductivity_at_300_K_without_free_carriers_W_per_m_K": {"pure": 454, "1e17 per cm³": 448, "1e18 per cm³": 416, "1e19 per cm³": 305, "1e20 per cm³": 129, "1e21 per cm³": 33.7}, "defects_per_cm3_that_lower_it_by": {"a tenth": 1.3e+18, "half": 2.7e+19}, "with_1e20_defects_per_cm3": {"fall_at_300_K_percent": 72, "added_thermal_resistivity_at_300_K_m_K_per_kW": 5.6, "conductivity_at_300_K_with_part_of_the_scattering_W_per_m_K": {"the change of mass alone": 143, "the change of the bonds alone": 203}, "other_conductivities_W_per_m_K": {"across c, at 300 K": {"pure": 482, "with_defects": 135}, "along c, at 300 K": {"pure": 396, "with_defects": 116}, "at 200 K": {"pure": 973, "with_defects": 169}, "at 400 K": {"pure": 287, "with_defects": 107}, "at 600 K": {"pure": 165, "with_defects": 80.8}, "with boundaries that limit free paths to 20 nm, at 300 K": {"pure": 33.0, "with_defects": 26.1}, "with boundaries that limit free paths to 100 nm, at 300 K": {"pure": 98.2, "with_defects": 55.4}, "with boundaries that limit free paths to 1000 nm, at 300 K": {"pure": 251, "with_defects": 83.5}}, "below_which_half_of_the_heat_is_carried_by_relaxation_times_at_300_K": {"frequency_THz": {"pure": 5.1}, "free_path_nm": {"pure": 820}}, "mean_scattering_rates_of_phonons_at_300_K_per_ns": {"2 THz": {"by_the_defects": 7.6, "by_their_mass_alone": 2.6, "by_their_bonds_alone": 0.45, "in_the_pure_crystal": 1.8}, "3 THz": {"by_the_defects": 1000, "by_their_mass_alone": 27, "by_their_bonds_alone": 2.9, "in_the_pure_crystal": 6.0}, "4 THz": {"by_the_defects": 130, "by_their_mass_alone": 360, "by_their_bonds_alone": 15, "in_the_pure_crystal": 5.9}, "6 THz": {"by_the_defects": 66, "by_their_mass_alone": 160, "by_their_bonds_alone": 320, "in_the_pure_crystal": 20}, "8 THz": {"by_the_defects": 85, "by_their_mass_alone": 64, "by_their_bonds_alone": 120, "in_the_pure_crystal": 30}, "12 THz": {"by_the_defects": 86, "by_their_mass_alone": 67, "by_their_bonds_alone": 50, "in_the_pure_crystal": 91}}}, "lowest_resonance": {"frequency_THz": 3.0}, "the_guest's_neighbours": [{"to": "3 C", "distance_Å": 2.17, "stretching_constant_eV_per_Å2": 14.0}, {"to": "1 C", "distance_Å": 2.21, "stretching_constant_eV_per_Å2": 11.9}], "Si's_neighbours_in_the_pure_crystal": [{"to": "4 C", "distance_Å": 1.88, "stretching_constant_eV_per_Å2": 10.7}], "principal_stiffnesses_against_moving_that_atom_alone_eV_per_Å2": {"Er": [20.9, 24.5, 24.5], "Si in the pure crystal": [26.3, 27.4, 27.4]}}, "PBEsol": {"mean_conductivity_at_300_K_without_free_carriers_W_per_m_K": {"pure": 415, "1e17 per cm³": 409, "1e18 per cm³": 380, "1e19 per cm³": 280, "1e20 per cm³": 120, "1e21 per cm³": 32.0}, "defects_per_cm3_that_lower_it_by": {"a tenth": 1.3e+18, "half": 2.8e+19}, "with_1e20_defects_per_cm3": {"fall_at_300_K_percent": 71, "added_thermal_resistivity_at_300_K_m_K_per_kW": 5.9, "conductivity_at_300_K_with_part_of_the_scattering_W_per_m_K": {"the change of mass alone": 132, "the change of the bonds alone": 187}, "other_conductivities_W_per_m_K": {"across c, at 300 K": {"pure": 440, "with_defects": 126}, "along c, at 300 K": {"pure": 363, "with_defects": 108}, "at 200 K": {"pure": 888, "with_defects": 158}, "at 400 K": {"pure": 262, "with_defects": 98.8}, "at 600 K": {"pure": 151, "with_defects": 74.3}, "with boundaries that limit free paths to 20 nm, at 300 K": {"pure": 31.6, "with_defects": 25.0}, "with boundaries that limit free paths to 100 nm, at 300 K": {"pure": 92.0, "with_defects": 52.4}, "with boundaries that limit free paths to 1000 nm, at 300 K": {"pure": 230, "with_defects": 78.6}}, "below_which_half_of_the_heat_is_carried_by_relaxation_times_at_300_K": {"frequency_THz": {"pure": 4.9}, "free_path_nm": {"pure": 850}}, "mean_scattering_rates_of_phonons_at_300_K_per_ns": {"2 THz": {"by_the_defects": 10, "by_their_mass_alone": 3.2, "by_their_bonds_alone": 0.52, "in_the_pure_crystal": 2.2}, "3 THz": {"by_the_defects": 1100, "by_their_mass_alone": 36, "by_their_bonds_alone": 3.4, "in_the_pure_crystal": 6.0}, "4 THz": {"by_the_defects": 100, "by_their_mass_alone": 500, "by_their_bonds_alone": 19, "in_the_pure_crystal": 5.8}, "6 THz": {"by_the_defects": 63, "by_their_mass_alone": 120, "by_their_bonds_alone": 300, "in_the_pure_crystal": 23}, "8 THz": {"by_the_defects": 85, "by_their_mass_alone": 60, "by_their_bonds_alone": 110, "in_the_pure_crystal": 35}, "12 THz": {"by_the_defects": 84, "by_their_mass_alone": 67, "by_their_bonds_alone": 44, "in_the_pure_crystal": 100}}}, "lowest_resonance": {"frequency_THz": 2.9}, "the_guest's_neighbours": [{"to": "3 C", "distance_Å": 2.17, "stretching_constant_eV_per_Å2": 13.4}, {"to": "1 C", "distance_Å": 2.21, "stretching_constant_eV_per_Å2": 11.4}], "Si's_neighbours_in_the_pure_crystal": [{"to": "4 C", "distance_Å": 1.89, "stretching_constant_eV_per_Å2": 10.3}], "principal_stiffnesses_against_moving_that_atom_alone_eV_per_Å2": {"Er": [19.9, 23.1, 23.1], "Si in the pure crystal": [24.6, 25.6, 25.6]}}}, "agreement": "At 300 K, 1e20 of these defects per cm³ lower the mean conductivity by 70% in r²SCAN, 72% in HSE06 and 71% in PBEsol. So the methods agree closely on the added resistivity, whose largest value is 1.06 times the smallest. Beside that of the Si that it replaces, the guest's mean stiffness is 13% lower in r²SCAN, 14% lower in HSE06 and 13% lower in PBEsol. In every method the change of mass alone scatters more than that of the bonds. The lowest resonance is at 3.0 THz in r²SCAN, 3.0 THz in HSE06 and 2.9 THz in PBEsol.", "structure": {"host": {"cell_in_Å": {"r²SCAN": {"a": 3.076, "c": 10.071}, "HSE06": {"a": 3.069, "c": 10.048}, "PBEsol": {"a": 3.079, "c": 10.08}}, "sites_in_r²SCAN": [["Si", "2a", 0.0, 0.0, 0.0], ["Si", "2b", 0.3333, 0.6667, 0.25], ["C", "2a", 0.0, 0.0, 0.1874], ["C", "2b", 0.3333, 0.6667, 0.4381]], "starting_structure": "a calculated one from the Alexandria database"}, "the_guest's_place_in_r²SCAN_as_fractions_of_the_cell": [0.0, 0.0, 0.995], "nearby_atoms_in_r²SCAN_in_Å_from_the_guest_with_x_along_a_and_y_in_the_plane_of_a_and_b": [["Er", 0.0, 0.0, 0.0], ["C", 1.8, 1.04, -0.69], ["C", -1.8, 1.04, -0.69], ["C", 0.0, -2.08, -0.69], ["C", 0.0, 0.0, 2.22], ["C", 0.0, 0.0, -3.04], ["Si", 1.59, 0.92, -2.48], ["Si", -1.59, 0.92, -2.48], ["Si", 0.0, -1.84, -2.48], ["Si", -1.58, 2.69, 0.04], ["Si", 1.54, -2.71, 0.04], ["Si", 3.12, 0.02, 0.04], ["Si", 1.58, 2.69, 0.04], ["Si", -3.12, 0.02, 0.04], ["Si", -1.54, -2.71, 0.04], ["Si", 0.0, 1.78, 2.62], ["Si", 1.54, -0.89, 2.62], ["Si", -1.54, -0.89, 2.62]]}, "notes": {"on all the methods": ["These values are for this defect alone, spread at random, with no clusters or precipitates. The higher concentrations may be far more than the crystal can dissolve.", "A charged defect comes with free carriers or with other defects that balance its charge, and their own scattering is left out, as is any heat that carriers conduct. For a shallow dopant, the free carriers can scatter more than the dopant does.", "The charge's pull on the ions is included only within the supercell. In 16 tests in r²SCAN, carrying it on to 11 Å by Coulomb's law typically raised the added resistivity by about 10% (from −4 to +21%), so it's probably a little low here, unless other charges screen that pull. The rates at the lowest frequencies typically rose by half, and at most nearly threefold, while some others fell. In 56 more tests it moved the lowest resonance by over 10% in about a tenth, and at most by a factor of two.", "The 4f electrons of Er are held in the core, as many as Er³⁺ has.", "Spin–orbit coupling is left out.", "In r²SCAN, the added resistivity at 1e20 per cm³ changes by 4.5% without the finest mesh of wavevectors, by relaxation times, and by 3.1% if the second neighbours' own force constants come from the strain alone.", "In the small supercell, one k-point leaves a force of up to 0.29 eV/Å in r²SCAN on the structure that was relaxed with several. So the defect feels its periodic images strongly there, and the other methods' differences from r²SCAN are less sure.", "The pure crystal's own force constants and scattering rates were calculated once beforehand, in 392 core-hours, which the runs below leave out.", "VASP prints its BRMIX warning once in a charged cell's first, rough run, since that starts from neutral atoms' density. That one is harmless."], "on r²SCAN": ["Left free, it lost some of the symmetry of r²SCAN's structure in the small supercell, but gained under 1 meV by that. The single k-point lacks that symmetry too and is the likely cause, so it was relaxed again with the symmetry held, and that is the structure used."]}, "run_times": ["r²SCAN relaxation in VASP, 4 runs (72 to 256 atoms): 395 to 1,810 s each on 32 vCPUs (AMD EPYC).", "r²SCAN relaxation in VASP (72 atoms): 71 s on 16 vCPUs (AMD EPYC).", "r²SCAN force constants in VASP (72 atoms): 1,161 s on 16 vCPUs (AMD EPYC).", "the change in the force constants, and the supercell's stability, 4 runs: 2 to 3 s each on 4 vCPUs (AMD EPYC, Intel Xeon).", "r²SCAN force constants in VASP, 3 runs (256 atoms): 1,556 to 4,207 s each on 32 vCPUs (AMD EPYC).", "the change in the force constants, matched between the supercells, 3 runs: 1 to 2 s each on 4 vCPUs (Intel Xeon).", "the T-matrix, and the Boltzmann equation in phono3py, 3 runs: 232 to 296 s each on 16 vCPUs (AMD EPYC).", "the scattering's phase shifts, for any resonances, 3 runs: 65 to 69 s each on 16 vCPUs (Intel Xeon).", "HSE06 relaxation in VASP (72 atoms): 1,499 s on 16 vCPUs (AMD EPYC).", "HSE06 force constants in VASP (72 atoms): 6,091 s on 16 vCPUs (AMD EPYC).", "PBEsol relaxation in VASP (72 atoms): 89 s on 16 vCPUs (AMD EPYC).", "PBEsol force constants in VASP (72 atoms): 301 s on 16 vCPUs (AMD EPYC)."]}